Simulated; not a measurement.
{"formula": "Ni3RhZn4", "space_group": "Pmmm", "property": "orbital make-up of the electronic states", "method": {"name": "r²SCAN, with Löwdin's projections of the states", "program": "our DFT code", "known_error": "In our tests on 61 crystals, our DFT code and VASP agreed within 0.05 eV on a centre and 1 point on a share nine times in ten, but another choice of orbitals often changes a share by 10 to 60% of itself, and typically moves a centre by 0.1 eV, or by 0.3 for an early metal's d and 0.7 for a metal's p."}, "notes": ["Our DFT code projects the states on free atoms' orbitals, made orthogonal by Löwdin's method, and our own script averages over energy, so counts and shares are approximate.", "A shell's centre is the mean energy of the middle 80% of its filled states, over all its element's atoms, and its marks are the means around their 10% and 90% points. Its count includes its share of the bonds, so a formally empty shell has one too.", "In our tests against measurement (in arXiv:1505.05245 and arXiv:2007.11150), r²SCAN put the d states of Zn and Cd 1.6 to 3.2 eV too high.", "Energies are from the Fermi level, and states are counted down to −12 eV, or −17 for Zn 3d. A shell may have gaps between its marks, so its centre is a mean and needn't be a level. Weight in a distant band can pull a mark far out, and the centre too.", "Densities of states are of both spins, and are converged to about 5%, except beside narrow peaks and in dips. Those at the Fermi level are averaged over about 0.1 eV, so beside a steep edge they take in its tail."], "caution": "Some of these results are doubtful; see the notes after them.", "values": {"filled_shells": {"Ni 3d": {"electrons_per_atom": 9.1, "centre_eV": -1.68, "lower_mark_eV": -3.3, "upper_mark_eV": -0.9}, "Rh 4d": {"electrons_per_atom": 8.8, "centre_eV": -2.47, "lower_mark_eV": -5.4, "upper_mark_eV": -0.9}, "Zn 3d": {"electrons_per_atom": 10.0, "centre_eV": -7.28, "lower_mark_eV": -7.7, "upper_mark_eV": -6.5}}, "states_at_the_fermi_level_per_eV_per_atom": 0.26, "mean_states_per_eV_per_atom_in_ranges_from_the_fermi_level": {"−1.5 to 0 eV": 1.37, "−0.3 to 0 eV": 0.3, "0 to 0.3 eV": 0.25, "0 to 1.5 eV": 0.34}, "shares_at_the_fermi_level_percent": {"Ni 3d": 46, "Rh 4d": 12, "Zn 3d": 2, "the rest": 40}, "states_at_the_fermi_level_per_eV_per_atom_of_its_element": {"Ni 3d": 0.32, "Rh 4d": 0.24, "Zn 3d": 0.01}}, "structure": {"cell": {"a": 3.014, "b": 4.005, "c": 7.983}, "sites": [["Ni", "1a", 0, 0, 0], ["Ni", "2r", 0, 0.5, 0.2441], ["Rh", "1c", 0, 0, 0.5], ["Zn", "1f", 0.5, 0.5, 0], ["Zn", "1h", 0.5, 0.5, 0.5], ["Zn", "2s", 0.5, 0, 0.242]], "relaxed_in": "r²SCAN", "starting_structure": "a calculated one from the Alexandria database"}, "ground_state": {"method": "r²SCAN", "program": "our DFT code", "energy_above_hull_meV_per_atom": 3, "magnetic_order": "none"}, "notes_on_the_results": {"notes": ["Within 1.5 eV of the Fermi level the density of states, per eV and atom and averaged over about 0.1 eV, is highest (3.16) at −1.10 eV. It stays above half of that from −1.88 to −0.88 eV, which reaches beyond those 1.5 eV. Within 1.5 eV of the Fermi level it is lowest (0.24) at −0.05 eV.", "The rest of the states lies in shells that aren't named, such as most elements' outer s, or in no orbital, as between the atoms. At the Fermi level it is so large that the named shells are a poor description. Most metals' empty p shells aren't projected on, so their neighbours' counts and shares take in part of that weight."]}, "run_times": {"this_property": ["Our DFT code, r²SCAN single point with density of states (8 atoms, 540 k-points, 3,168-point k-mesh for the density of states): 22 s on 16 vCPUs (AMD EPYC)."]}}